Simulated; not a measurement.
{"formula": "BeSn2F6", "space_group": "C2/c", "property": "electric field gradients and quadrupole couplings", "method": {"name": "r²SCAN+rVV10", "program": "dft", "known_error": "In our tests on 74 crystals, 83 quadrupole couplings of various elements lay typically 10% from the measured ones, and within 25% four times in five, though small ones can be far off."}, "notes": ["The gradients are for atoms at rest. Vzz is the tensor's principal value of largest size. A coupling is the size of eQVzz/h, for the isotope's tabulated quadrupole moment Q (Stone, IAEA, INDC(NDS)-0833, 2021). A site's number counts its element's sites in the structure's order.", "Spin–orbit coupling is left out, which can move the gradients at and beside Sn. In our tests it moved some heavy elements' by next to nothing, and Bi's in Bi₂Se₃ by over half.", "The remaining notes are on the crystal's structure and ground state.", "The gap of a halide in r²SCAN+rVV10 is typically 25 to 35% too narrow, by our tests."], "caution": "The crystal's structure or ground state is in some doubt; see the notes after the results.", "structure": {"cell": {"a": 12.368, "b": 6.789, "c": 8.216, "beta": 129.12}, "sites": [["Be", "4e", 0, 0.0843, 0.25], ["Sn", "8f", 0.146, 0.352, 0.7159], ["F", "8f", 0.1006, 0.2225, 0.4418], ["F", "8f", 0.0703, 0.3802, 0.9699], ["F", "8f", 0.0929, 0.0452, 0.7283]], "relaxed_in": "r²SCAN+rVV10", "starting_structure": "a calculated one from the Alexandria database"}, "values": {"sites": {"Be": {"Vzz_1e21_V_per_m2": 0.08, "asymmetry": 0.2, "Vzz_axis": "at 74° to its shortest bond (to F)", "isotope": "9Be", "quadrupole_coupling_size_MHz": 0.102, "highest_NQR_line_MHz": 0.052}, "Sn": {"Vzz_1e21_V_per_m2": -22.9, "asymmetry": 0.08}, "F1": {"Vzz_1e21_V_per_m2": 10.0, "asymmetry": 0.22}, "F2": {"Vzz_1e21_V_per_m2": 6.43, "asymmetry": 0.72}, "F3": {"Vzz_1e21_V_per_m2": 9.15, "asymmetry": 0.31}}}, "ground_state": {"method": "r²SCAN+rVV10", "program": "dft", "energy_above_hull_meV_per_atom": 10, "magnetic_order": "none"}, "notes_on_the_results": {"notes": ["The remaining notes are on the crystal's structure and ground state.", "The crystal's relaxation moved far from the starting structure."]}, "run_times": {"this_property": ["r²SCAN+rVV10 single point with electric field gradients (18 atoms, 144 k-points): 14 s on 16 vCPUs (Intel Xeon)."]}}